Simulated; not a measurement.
{"material": "amorphous Mg₀.₈Si₀.₂O₀.₇₃N₀.₃₁ on monolayer MoS₂", "family": "amorphous insulators on monolayer channels", "design": {"channel": "MoS2", "host": "Mg", "guest": "Si", "share": 0.2, "nitrogen": 0.3}, "what": "one periodic stack of amorphous Mg₀.₈Si₀.₂O₀.₇₃N₀.₃₁ and monolayer MoS₂, with two interfaces", "formula": "Mg58Mo12H8N24O56S24Si15", "method": "A stack is periodic, with one perfect trigonal prismatic sheet of 12 formula units between the two faces of a film of the insulator. The film was melted and quenched alone by the learned potential PET-MAD, with every mass set to 25 u, and four hydrogens on each face, which extra anions balance (two H₂O in an oxide). Restraints kept it within 21 Å, the anions apart, and each hydrogen on an anion near its face. That potential, with D3's dispersion, laid the sheet on the film and set the stack's height. Then r²SCAN+rVV10 relaxed its atoms for up to about eight steps at Γ, and r²SCAN at one other k-point lined up the sheet and the film's middle by the potentials at their atoms. The insulator's edges are medians over 6 cells of the glass alone, which PET-MAD quenched and r²SCAN relaxed. They are from PBE0 with 1/ε∞ of exact exchange, in one snapshot of PET-MAD's zero-point and 300 K vibrations. The sheet is cut from the 2H crystal, as r²SCAN+rVV10 relaxes that. Its edges are the free sheet's in HSE06, each moved as spin–orbit coupling moves r²SCAN's. The code is our DFT code, but for the crystal, the spin–orbit shifts and the glass's ε∞, which are VASP's.", "check_against_measurements": {"summary": "This method failed its check, against 20 barriers for holes by photoemission on MoS₂ and WS₂ of one or more layers. A change of insulator was 1.31 eV off (root mean square), where 0.5 was allowed and predicting no change gives 1.28. The values were 1.0 eV off, and the worst, one each of TiO₂ and ZnO, 2.5 eV. Three changes of channel on silica were 0.95 eV off, against 0.57. Six conduction edges by internal photoemission were from 0.4 eV too low to 1.4 eV too high. These figures are from before hydrogen was tethered to the anions in the melt. The channel's gap, which the barrier for electrons subtracts, is unchecked, as are the density, the permittivity and the bonds.", "properties": {}}, "caveats": ["The barriers rest on the dipoles of the film's faces, which the potential and the assumed amount of hydrogen set, and the standard errors leave that out. The potential feels no long-range field, and nothing keeps a film unpolarised. So a stack's barriers are for the film's middle, between faces whose own can differ by 2 eV. An insulator that is grown on a sheet may meet it quite differently, and its screening of the sheet's gap isn't included.", "A stack has a gap if r²SCAN gives it over 0.3 eV at its one k-point. The others are averaged in, and the mean is unsound if they are the majority.", "By our own rule, a cell is partly crystallised if its cations' strongest Bragg peak is over half a perfect crystal's. Glassy ones have 0.15 to 0.4 of it, and some lie between.", "The hybrid's gaps of these glasses can miss those of real films by about 2 eV either way. Silica's is 9.9 eV against a measured 8.9 (Afanas'ev and Stesmans, 2000).", "The quick quench leaves defects in some films, such as molecules of water, or silicon with under four anions."], "this_stack": {"electron_barrier_ev": 2.036, "hole_barrier_ev": 0.404, "r2scan_gap_at_one_k_point_ev": 0.824}, "mean_of_all_stacks": {"electron_barrier_ev": null, "hole_barrier_ev": null, "percent_with_a_gap": 31.25}, "partly_crystallised": false, "strongest_bragg_peak_of_the_cations": 0.167, "closest_pair_across_without_hydrogen": {"atoms": "S–Mg", "angstrom": 2.83}, "hydrogens_on_no_anion": 0, "oxygens_with_two_or_more_hydrogens": 0, "silicons_with_under_four_anions": 0, "quench_ps": 15.3, "structure_from_learned_potential": {"lattice_angstrom": [[11.0, 0.0, 0.0], [-5.5, 9.526, 0.0], [0.0, 0.0, 26.573]], "sites_fractional": [["Mo", 0.1456, 0.6222, 0.062], ["S", 0.815, 0.2892, 0.0029], ["S", 0.8129, 0.2887, 0.1201], ["Mo", 0.3109, 0.9536, 0.0607], ["S", 0.9807, 0.6218, 0.0024], ["S", 0.9782, 0.6236, 0.1196], ["Mo", 0.1458, 0.1222, 0.0608], ["S", 0.8124, 0.7881, 0.0016], ["S", 0.8104, 0.7875, 0.1171], ["Mo", 0.3126, 0.4558, 0.0613], ["S", 0.9808, 0.1238, 0.0025], ["S", 0.9788, 0.1195, 0.1192], ["Mo", 0.4788, 0.7887, 0.0612], ["S", 0.145, 0.4555, 0.0037], ["S", 0.1468, 0.4561, 0.1205], ["Mo", 0.4784, 0.2881, 0.06], ["S", 0.1461, 0.9564, 0.002], ["S", 0.1447, 0.9554, 0.1191], ["Mo", 0.6447, 0.621, 0.0601], ["S", 0.3118, 0.2894, 0.0021], ["S", 0.3133, 0.2889, 0.1193], ["Mo", 0.8126, 0.9554, 0.0601], ["S", 0.4783, 0.6218, 0.002], ["S", 0.48, 0.6234, 0.1191], ["Mo", 0.6472, 0.1218, 0.0609], ["S", 0.3113, 0.7861, 0.0035], ["S", 0.3132, 0.79, 0.1201], ["Mo", 0.8141, 0.4551, 0.061], ["S", 0.4789, 0.1205, 0.0023], ["S", 0.4784, 0.1217, 0.1185], ["Mo", 0.9791, 0.7888, 0.0601], ["S", 0.647, 0.4542, 0.002], ["S", 0.6454, 0.4535, 0.1184], ["Mo", 0.9798, 0.2883, 0.062], ["S", 0.6447, 0.9545, 0.0023], ["S", 0.6469, 0.9557, 0.1195], ["N", 0.5955, 0.277, 0.5508], ["N", 0.8752, 0.8234, 0.2273], ["O", 0.7756, 0.4448, 0.4821], ["Mg", 0.537, 0.992, 0.2446], ["O", 0.8743, 0.3457, 0.4055], ["Mg", 0.2148, 0.4214, 0.3728], ["O", 0.5742, 0.1902, 0.2386], ["Mg", 0.4466, 0.5366, 0.8691], ["N", 0.9313, 0.4107, 0.3002], ["Si", 0.2173, 0.1564, 0.7231], ["Si", 0.5771, 0.1334, 0.5826], ["O", 0.2011, 0.658, 0.8106], ["Mg", 0.0978, 0.1528, 0.4531], ["Mg", 0.1719, 0.695, 0.4593], ["N", 0.4792, 0.7858, 0.3552], ["O", 0.6401, 0.7523, 0.5749], ["Mg", 0.5434, 0.5091, 0.4281], ["Mg", 0.9834, 0.9615, 0.6462], ["O", 0.4894, 0.3248, 0.4656], ["O", 0.0346, 0.6292, 0.7246], ["Mg", 0.8341, 0.6229, 0.7217], ["O", 0.9926, 0.682, 0.3218], ["Mg", 0.795, 0.0576, 0.5268], ["O", 0.8165, 0.032, 0.7921], ["N", 0.4138, 0.0551, 0.6125], ["Mg", 0.6928, 0.3175, 0.3761], ["Mg", 0.3716, 0.7997, 0.85], ["O", 0.6205, 0.5139, 0.8753], ["Mg", 0.3868, 0.8636, 0.5865], ["O", 0.8962, 0.2925, 0.701], ["N", 0.2447, 0.5627, 0.7216], ["O", 0.8036, 0.1172, 0.8953], ["Mg", 0.6627, 0.9213, 0.611], ["Mg", 0.7115, 0.4687, 0.5922], ["N", 0.9848, 0.7046, 0.4363], ["Mg", 0.0583, 0.4728, 0.6852], ["O", 0.8401, 0.8934, 0.8792], ["Mg", 0.6771, 0.9348, 0.8588], ["Mg", 0.8625, 0.1638, 0.426], ["O", 0.4854, 0.7917, 0.2386], ["O", 0.2934, 0.3896, 0.8257], ["Mg", 0.1186, 0.8422, 0.707], ["O", 0.8526, 0.8733, 0.3673], ["N", 0.0522, 0.2067, 0.3836], ["O", 0.0479, 0.1165, 0.7278], ["O", 0.4328, 0.3319, 0.2751], ["O", 0.3784, 0.7955, 0.4498], ["Mg", 0.4027, 0.3037, 0.5383], ["Mg", 0.8832, 0.9217, 0.7522], ["O", 0.7103, 0.201, 0.6231], ["O", 0.4561, 0.5536, 0.6416], ["N", 0.4187, 0.2368, 0.8666], ["Mg", 0.4024, 0.14, 0.292], ["O", 0.2838, 0.2226, 0.6003], ["O", 0.5825, 0.1596, 0.4556], ["N", 0.1656, 0.0474, 0.2941], ["N", 0.7142, 0.069, 0.3057], ["Mg", 0.8206, 0.6863, 0.3447], ["Si", 0.6085, 0.705, 0.7741], ["Si", 0.8097, 0.5874, 0.4432], ["N", 0.1158, 0.9472, 0.591], ["N", 0.5833, 0.9989, 0.5515], ["O", 0.7687, 0.7179, 0.7788], ["Mg", 0.7963, 0.8595, 0.4373], ["N", 0.7998, 0.5375, 0.2472], ["O", 0.5163, 0.5566, 0.7437], ["Si", 0.1971, 0.6704, 0.75], ["Mg", 0.4684, 0.0868, 0.8937], ["Mg", 0.4775, 0.5299, 0.2787], ["O", 0.7218, 0.9775, 0.4558], ["Mg", 0.4424, 0.6916, 0.6899], ["O", 0.3158, 0.8933, 0.9002], ["N", 0.044, 0.2291, 0.2477], ["Si", 0.5034, 0.5981, 0.5822], ["O", 0.1967, 0.6089, 0.3881], ["O", 0.5912, 0.5658, 0.2145], ["O", 0.1776, 0.7272, 0.5895], ["Si", 0.0643, 0.8741, 0.4634], ["Mg", 0.5902, 0.3783, 0.2275], ["Mg", 0.9996, 0.0209, 0.2492], ["O", 0.2198, 0.2642, 0.507], ["Mg", 0.7584, 0.2503, 0.2648], ["O", 0.9731, 0.3081, 0.8236], ["O", 0.6782, 0.6826, 0.2974], ["Mg", 0.4259, 0.9761, 0.684], ["O", 0.2999, 0.3198, 0.6982], ["N", 0.717, 0.5131, 0.3905], ["O", 0.9307, 0.8198, 0.6988], ["N", 0.2207, 0.0423, 0.6814], ["Si", 0.0818, 0.7918, 0.5665], ["O", 0.0907, 0.4002, 0.6206], ["Mg", 0.2628, 0.4617, 0.4893], ["O", 0.3027, 0.5893, 0.8919], ["Mg", 0.1531, 0.4701, 0.8412], ["Si", 0.9512, 0.5639, 0.2739], ["N", 0.3786, 0.5401, 0.424], ["Mg", 0.5199, 0.9914, 0.3448], ["N", 0.8862, 0.0405, 0.5987], ["O", 0.3677, 0.9282, 0.2899], ["Mg", 0.1601, 0.8585, 0.2879], ["Mg", 0.6813, 0.8617, 0.3253], ["Mg", 0.7103, 0.2761, 0.6914], ["N", 0.3022, 0.1664, 0.7759], ["Mg", 0.5151, 0.4442, 0.6871], ["Mg", 0.9548, 0.1223, 0.8541], ["O", 0.4787, 0.8457, 0.6463], ["O", 0.1835, 0.0077, 0.4274], ["O", 0.2849, 0.8341, 0.7304], ["Mg", 0.3157, 0.4447, 0.7552], ["Mg", 0.7595, 0.239, 0.8493], ["Mg", 0.3403, 0.7246, 0.2925], ["O", 0.9106, 0.6779, 0.5674], ["Mg", 0.9241, 0.2169, 0.3247], ["O", 0.2797, 0.477, 0.2992], ["Si", 0.2802, 0.2228, 0.8336], ["O", 0.1539, 0.8364, 0.5075], ["O", 0.6615, 0.3402, 0.8094], ["Si", 0.7437, 0.6598, 0.2423], ["O", 0.5703, 0.1124, 0.7272], ["O", 0.5537, 0.4904, 0.5637], ["Mg", 0.4855, 0.1493, 0.7892], ["N", 0.5447, 0.012, 0.8338], ["Mg", 0.808, 0.7706, 0.5369], ["Mg", 0.255, 0.3751, 0.6329], ["O", 0.4993, 0.1601, 0.3595], ["O", 0.6153, 0.8202, 0.7325], ["Si", 0.3769, 0.6891, 0.4032], ["Mg", 0.9948, 0.5339, 0.37], ["N", 0.5619, 0.7245, 0.8324], ["Mg", 0.9035, 0.2204, 0.6302], ["O", 0.122, 0.5286, 0.4993], ["O", 0.3541, 0.5627, 0.5562], ["Mg", 0.1634, 0.5471, 0.5702], ["Mg", 0.3968, 0.1385, 0.421], ["Mg", 0.0715, 0.0953, 0.5525], ["Mg", 0.9445, 0.2142, 0.7579], ["Si", 0.5934, 0.355, 0.864], ["Si", 0.6156, 0.2981, 0.4889], ["O", 0.9333, 0.2249, 0.4947], ["O", 0.1279, 0.1312, 0.8577], ["Mg", 0.9356, 0.3945, 0.4775], ["Mg", 0.2317, 0.2604, 0.278], ["Mg", 0.1108, 0.4404, 0.2595], ["Mg", 0.5457, 0.9623, 0.4758], ["Mg", 0.0557, 0.0266, 0.3586], ["O", 0.6605, 0.2862, 0.9021], ["Mg", 0.7412, 0.7035, 0.8543], ["O", 0.7253, 0.6631, 0.4702], ["O", 0.6999, 0.4592, 0.6728], ["N", 0.966, 0.9394, 0.489], ["Si", 0.2693, 0.0714, 0.6203], ["N", 0.1257, 0.6433, 0.249], ["Mg", 0.6232, 0.9909, 0.7662], ["H", 0.932, 0.8152, 0.1986], ["H", 0.0135, 0.2233, 0.2108], ["H", 0.5156, 0.7513, 0.2129], ["H", 0.1443, 0.6722, 0.2121], ["H", 0.8008, 0.1333, 0.9305], ["H", 0.2788, 0.5926, 0.9265], ["H", 0.226, 0.8598, 0.9159], ["H", 0.8878, 0.9128, 0.911]]}, "structure_after_r2scan": {"lattice_angstrom": [[11.0, 0.0, 0.0], [-5.5, 9.526, 0.0], [0.0, 0.0, 26.573]], "sites_fractional": [["Mo", 0.1098, 0.566, 0.062], ["S", 0.7786, 0.2347, 0.0042], ["S", 0.7771, 0.233, 0.1214], ["Mo", 0.2778, 0.8999, 0.0609], ["S", 0.943, 0.5652, 0.0028], ["S", 0.9439, 0.5677, 0.1208], ["Mo", 0.1114, 0.067, 0.0617], ["S", 0.7767, 0.7323, 0.0019], ["S", 0.7753, 0.7318, 0.1189], ["Mo", 0.2768, 0.3996, 0.0616], ["S", 0.9454, 0.0676, 0.003], ["S", 0.9436, 0.0641, 0.1208], ["Mo", 0.444, 0.7328, 0.0611], ["S", 0.1091, 0.3986, 0.0032], ["S", 0.1114, 0.4008, 0.1213], ["Mo", 0.4438, 0.2334, 0.0618], ["S", 0.1107, 0.9003, 0.0024], ["S", 0.1115, 0.8995, 0.1199], ["Mo", 0.6098, 0.5658, 0.0612], ["S", 0.2777, 0.2336, 0.0026], ["S", 0.2772, 0.2336, 0.1208], ["Mo", 0.7778, 0.8994, 0.061], ["S", 0.4437, 0.5652, 0.0023], ["S", 0.4435, 0.5667, 0.12], ["Mo", 0.6112, 0.067, 0.0618], ["S", 0.2757, 0.7311, 0.0032], ["S", 0.2784, 0.734, 0.1201], ["Mo", 0.7771, 0.4002, 0.0623], ["S", 0.4456, 0.0687, 0.0029], ["S", 0.4432, 0.0653, 0.1204], ["Mo", 0.9433, 0.7328, 0.0611], ["S", 0.6106, 0.3994, 0.003], ["S", 0.6097, 0.3997, 0.1207], ["Mo", 0.9443, 0.2328, 0.0626], ["S", 0.6109, 0.9005, 0.0022], ["S", 0.6113, 0.8995, 0.1199], ["N", 0.6048, 0.2968, 0.5518], ["N", 0.89, 0.822, 0.2218], ["O", 0.7825, 0.465, 0.4829], ["Mg", 0.5492, 0.9975, 0.2472], ["O", 0.8752, 0.3647, 0.4053], ["Mg", 0.2196, 0.4358, 0.3713], ["O", 0.5722, 0.1919, 0.2395], ["Mg", 0.4523, 0.5458, 0.8712], ["N", 0.944, 0.4139, 0.2963], ["Si", 0.2311, 0.17, 0.7245], ["Si", 0.586, 0.1501, 0.5812], ["O", 0.2116, 0.6739, 0.8111], ["Mg", 0.0873, 0.1839, 0.4551], ["Mg", 0.1741, 0.7116, 0.4575], ["N", 0.4904, 0.791, 0.355], ["O", 0.6508, 0.7703, 0.5766], ["Mg", 0.5468, 0.5271, 0.4297], ["Mg", 0.9827, 0.9735, 0.6447], ["O", 0.4935, 0.3405, 0.4667], ["O", 0.0435, 0.644, 0.725], ["Mg", 0.8437, 0.6402, 0.7214], ["O", 0.9933, 0.68, 0.3195], ["Mg", 0.8092, 0.0765, 0.5211], ["O", 0.8275, 0.0474, 0.7919], ["N", 0.4215, 0.0692, 0.6098], ["Mg", 0.6854, 0.3272, 0.3859], ["Mg", 0.3911, 0.8084, 0.8481], ["O", 0.6266, 0.5229, 0.8803], ["Mg", 0.3969, 0.8788, 0.5845], ["O", 0.9052, 0.3065, 0.7005], ["N", 0.2524, 0.5739, 0.7227], ["O", 0.8139, 0.1295, 0.8954], ["Mg", 0.673, 0.9439, 0.6082], ["Mg", 0.7206, 0.4922, 0.5908], ["N", 0.987, 0.7245, 0.4366], ["Mg", 0.0666, 0.4879, 0.6856], ["O", 0.849, 0.9015, 0.8789], ["Mg", 0.6908, 0.9485, 0.8578], ["Mg", 0.8628, 0.1799, 0.4151], ["O", 0.4948, 0.797, 0.2373], ["O", 0.3005, 0.4006, 0.8274], ["Mg", 0.1301, 0.8565, 0.7047], ["O", 0.8627, 0.886, 0.3659], ["N", 0.0615, 0.2206, 0.3778], ["O", 0.0616, 0.1312, 0.7287], ["O", 0.4379, 0.3392, 0.2759], ["O", 0.382, 0.8128, 0.447], ["Mg", 0.4071, 0.3208, 0.5388], ["Mg", 0.8987, 0.9377, 0.7539], ["O", 0.7181, 0.2141, 0.6225], ["O", 0.4611, 0.5697, 0.642], ["N", 0.4212, 0.2462, 0.872], ["Mg", 0.4059, 0.1412, 0.2926], ["O", 0.2902, 0.2372, 0.6012], ["O", 0.5969, 0.186, 0.4547], ["N", 0.1775, 0.0481, 0.2955], ["N", 0.7182, 0.075, 0.3057], ["Mg", 0.8299, 0.6969, 0.3452], ["Si", 0.616, 0.7179, 0.7751], ["Si", 0.8133, 0.6054, 0.4435], ["N", 0.1219, 0.9631, 0.5933], ["N", 0.5959, 0.0192, 0.5486], ["O", 0.7779, 0.7339, 0.7799], ["Mg", 0.8018, 0.8765, 0.4354], ["N", 0.8035, 0.5345, 0.2445], ["O", 0.5269, 0.5682, 0.7455], ["Si", 0.2064, 0.6843, 0.7503], ["Mg", 0.4737, 0.091, 0.8934], ["Mg", 0.488, 0.5391, 0.2786], ["O", 0.7267, 0.9973, 0.4496], ["Mg", 0.4486, 0.7107, 0.6895], ["O", 0.3357, 0.8915, 0.9043], ["N", 0.0556, 0.2246, 0.2476], ["Si", 0.5106, 0.6182, 0.5828], ["O", 0.2028, 0.622, 0.3852], ["O", 0.5989, 0.5715, 0.2126], ["O", 0.1846, 0.7453, 0.5898], ["Si", 0.0681, 0.8928, 0.4634], ["Mg", 0.5896, 0.3796, 0.2267], ["Mg", 0.0207, 0.0166, 0.2471], ["O", 0.2251, 0.2837, 0.5081], ["Mg", 0.7479, 0.2633, 0.275], ["O", 0.9814, 0.3235, 0.8236], ["O", 0.6937, 0.6933, 0.2943], ["Mg", 0.4334, 0.9951, 0.6827], ["O", 0.3123, 0.3333, 0.6994], ["N", 0.7163, 0.5276, 0.3917], ["O", 0.9423, 0.8378, 0.6989], ["N", 0.2451, 0.0603, 0.6835], ["Si", 0.0886, 0.8097, 0.567], ["O", 0.1, 0.418, 0.6206], ["Mg", 0.2708, 0.4821, 0.4906], ["O", 0.3067, 0.5943, 0.8938], ["Mg", 0.161, 0.4848, 0.8414], ["Si", 0.958, 0.5651, 0.2708], ["N", 0.3788, 0.5512, 0.4246], ["Mg", 0.5254, 0.9948, 0.3467], ["N", 0.8961, 0.0604, 0.5964], ["O", 0.3767, 0.9289, 0.2912], ["Mg", 0.1704, 0.8561, 0.2902], ["Mg", 0.6916, 0.8708, 0.3251], ["Mg", 0.7195, 0.2919, 0.6898], ["N", 0.3107, 0.1796, 0.7789], ["Mg", 0.5248, 0.462, 0.6869], ["Mg", 0.9658, 0.1425, 0.8535], ["O", 0.4901, 0.865, 0.6452], ["O", 0.189, 0.0169, 0.4258], ["O", 0.2965, 0.8468, 0.7299], ["Mg", 0.3261, 0.4571, 0.7564], ["Mg", 0.7636, 0.2496, 0.8496], ["Mg", 0.3509, 0.7246, 0.2926], ["O", 0.9164, 0.6958, 0.568], ["Mg", 0.9365, 0.2076, 0.313], ["O", 0.2912, 0.4942, 0.297], ["Si", 0.2863, 0.234, 0.8364], ["O", 0.1571, 0.8551, 0.508], ["O", 0.6641, 0.3502, 0.8138], ["Si", 0.7539, 0.6619, 0.2399], ["O", 0.58, 0.1299, 0.7268], ["O", 0.557, 0.5079, 0.5634], ["Mg", 0.4939, 0.1632, 0.7887], ["N", 0.5567, 0.0271, 0.8335], ["Mg", 0.8146, 0.7887, 0.5362], ["Mg", 0.2616, 0.3883, 0.6351], ["O", 0.5035, 0.1663, 0.3605], ["O", 0.6182, 0.8318, 0.7343], ["Si", 0.382, 0.7011, 0.4026], ["Mg", 0.0001, 0.5328, 0.3657], ["N", 0.5681, 0.7353, 0.8339], ["Mg", 0.9121, 0.2373, 0.6292], ["O", 0.1256, 0.5454, 0.4993], ["O", 0.3654, 0.5929, 0.5559], ["Mg", 0.1717, 0.5671, 0.5704], ["Mg", 0.3974, 0.1516, 0.4215], ["Mg", 0.084, 0.1115, 0.5528], ["Mg", 0.9567, 0.2306, 0.7572], ["Si", 0.5965, 0.3627, 0.8686], ["Si", 0.6227, 0.319, 0.4901], ["O", 0.9483, 0.2379, 0.4847], ["O", 0.134, 0.1428, 0.8611], ["Mg", 0.9414, 0.4079, 0.4757], ["Mg", 0.2377, 0.2628, 0.2823], ["Mg", 0.121, 0.4456, 0.2565], ["Mg", 0.5529, 0.98, 0.4736], ["Mg", 0.0705, 0.0358, 0.3612], ["O", 0.6638, 0.2905, 0.9057], ["Mg", 0.7463, 0.7108, 0.8558], ["O", 0.7288, 0.6816, 0.4705], ["O", 0.7101, 0.4771, 0.6724], ["N", 0.9712, 0.9606, 0.4887], ["Si", 0.279, 0.0869, 0.6209], ["N", 0.1323, 0.6493, 0.246], ["Mg", 0.6325, 0.0068, 0.765], ["H", 0.9486, 0.8035, 0.1964], ["H", 0.0061, 0.2164, 0.2141], ["H", 0.531, 0.7564, 0.2138], ["H", 0.1531, 0.6845, 0.2099], ["H", 0.8065, 0.1486, 0.9302], ["H", 0.2906, 0.6245, 0.9258], ["H", 0.2408, 0.8548, 0.9155], ["H", 0.9186, 0.9362, 0.9051]]}, "definitions": "The barrier for holes is the channel's valence edge less the insulator's, and that for electrons is the insulator's conduction edge less the channel's. By our own rule, the glass's valence edge passes over one filled level for every 20 anions, which in oxides usually puts it 0.2 to 0.7 eV under the highest, and with nitrogen can put it further. Its conduction edge passes over up to as many empty levels that are spread over fewer than ten atoms.", "notes_on_the_results": {"why_null": "Most of this design's stacks have no gap, so charge can cross their interfaces and pin the line-up. The mean barriers are left null, as are those of each stack with no gap."}, "run_times": ["r²SCAN and HSE06 on the channel in our DFT code, 2 runs (3 to 12 atoms): 8 to 30 s each on 16 vCPUs (AMD EPYC, Intel Xeon).", "melt, quench and vibrations of the glass with PET-MAD, 6 runs (133 atoms): 2,337 to 3,149 s each on 4 vCPUs (AMD EPYC).", "r²SCAN relaxation of the glass in our DFT code, 6 runs (133 atoms): 149 to 361 s each on 16 vCPUs (AMD EPYC, Intel Xeon).", "levels of the glass in our DFT code, once with HSE06 and twice with dielectric-dependent PBE0, 6 runs (133 atoms): 225 to 472 s each on 16 vCPUs (AMD EPYC, Intel Xeon).", "melt and quench of the film with PET-MAD, 16 runs (161 atoms): 2,232 to 3,647 s each on 4 vCPUs (AMD EPYC).", "relaxation of the sheet on the film with PET-MAD and D3, 16 runs (197 atoms): 511 to 706 s each on 4 vCPUs (AMD EPYC).", "r²SCAN+rVV10 relaxation of the stack in our DFT code, 16 runs (197 atoms): 86 to 236 s each on 16 vCPUs (AMD EPYC, Intel Xeon)."]}